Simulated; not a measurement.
{"formula": "KTl2In3F12", "space_group": "R-3m", "property": "orbital make-up of the electronic states", "method": {"name": "r²SCAN, with Löwdin's projections of the states", "program": "our DFT code", "known_error": "In our tests on 61 crystals, our DFT code and VASP agreed within 0.05 eV on a centre and 1 point on a share nine times in ten, but another choice of orbitals often changes a share by 10 to 60% of itself, and typically moves a centre by 0.1 eV, or by 0.3 for an early metal's d and 0.7 for a metal's p."}, "notes": ["Our DFT code projects the states on free atoms' orbitals, made orthogonal by Löwdin's method, and our own script averages over energy, so counts and shares are approximate.", "A shell's centre is the mean energy of the middle 80% of its filled states, over all its element's atoms, and its marks are the means around their 10% and 90% points. Its count includes its share of the bonds, so a formally empty shell has one too.", "What a shell has below the lowest energy that is counted, as in the 2s bands of N, O and F, is left out, so its count can be short.", "Energies are from the valence-band top, and states are counted down to −12 eV, or −17 for K 3p, Tl 6s and In 5s. A shell may have gaps between its marks, so its centre is a mean and needn't be a level. Weight in a distant band can pull a mark far out, and the centre too.", "The shares of the highest filled and the lowest empty state are means over any states that are degenerate with them. Those within 0.3 eV can differ, since a flatter band nearby can outweigh that state.", "The rest of the states lies in shells that aren't named, such as most elements' outer s, or in no orbital, as between the atoms. Most metals' empty p shells aren't projected on, so their neighbours' counts and shares take in part of that weight.", "These states are calculated without spin–orbit coupling, which would split In 5p and Tl 6p.", "The remaining notes are on the crystal's structure and ground state.", "Without spin–orbit coupling, the gap in r²SCAN of a halide of Tl or Pb is typically about 10% too narrow."], "values": {"filled_shells": {"K 3p": {"electrons_per_atom": 6.0, "centre_eV": -10.48, "lower_mark_eV": -10.6, "upper_mark_eV": -10.4}, "Tl 6s": {"electrons_per_atom": 1.9, "centre_eV": -1.27, "lower_mark_eV": -3.9, "upper_mark_eV": 0.0}, "Tl 6p": {"electrons_per_atom": 0.4, "centre_eV": -1.96, "lower_mark_eV": -3.5, "upper_mark_eV": -0.1}, "In 5s": {"electrons_per_atom": 0.4, "centre_eV": -5.35, "lower_mark_eV": -5.9, "upper_mark_eV": -2.9}, "In 5p": {"electrons_per_atom": 0.5, "centre_eV": -3.57, "lower_mark_eV": -4.9, "upper_mark_eV": -1.9}, "F 2p": {"electrons_per_atom": 5.6, "centre_eV": -2.48, "lower_mark_eV": -4.4, "upper_mark_eV": -1.5}}, "shares_within_0.3_eV_of_the_valence_band_top_percent": {"Tl 6s": 58, "F 2p": 33, "Tl 6p": 5, "In 5p": 1, "In 5s": 1, "the rest": 2}, "shares_within_0.3_eV_of_the_conduction_band_bottom_percent": {"In 5s": 46, "Tl 6p": 24, "F 2p": 15, "In 5p": 2, "Tl 6s": 1, "the rest": 12}, "shares_of_the_highest_filled_state_percent": {"Tl 6s": 61, "F 2p": 33, "Tl 6p": 3, "In 5p": 1, "In 5s": 1, "the rest": 2}, "shares_of_the_lowest_empty_state_percent": {"In 5s": 47, "Tl 6p": 27, "F 2p": 14, "Tl 6s": 1, "the rest": 12}}, "structure": {"cell": {"a": 7.956, "c": 17.732}, "sites": [["K", "3a", 0, 0, 0], ["Tl", "6c", 0, 0, 0.3731], ["In", "9d", 0.5, 0, 0.5], ["F", "18h", 0.1234, 0.8766, 0.1437], ["F", "18h", 0.1384, 0.8616, 0.7213]], "relaxed_in": "r²SCAN", "starting_structure": "a calculated one from the Alexandria database"}, "ground_state": {"method": "r²SCAN", "program": "our DFT code", "energy_above_hull_meV_per_atom": 19, "magnetic_order": "none"}, "notes_on_the_results": {"notes": ["The highest energy at which K 3p holds most of the states is −10.40 eV, and the next band begins 2.15 eV above that."]}, "run_times": {"this_property": ["Our DFT code, r²SCAN single point with density of states (18 atoms, 4×4×4 k-mesh, 9×9×9 k-mesh for the density of states): 22 s on 16 vCPUs (Intel Xeon)."]}}